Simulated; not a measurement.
{"formula": "PtSn3S8", "space_group": "R-3m", "property": "lattice thermal conductivity", "of": {"temperature_K": 600}, "method": {"name": "the phonons' Boltzmann equation with three-phonon, four-phonon and isotope scattering, and wave-like tunnelling between branches, on forces from r²SCAN+rVV10", "program": "The DFT code, phono3py 4.13 and FourPhonon 1.3, with our own scripts for the force constants", "known_error": "In our test of r²SCAN+rVV10 near 300 K on 14 crystals of layers or chains, and none of molecules, it was typically a factor of 1.4 from the measured value, and mostly too high."}, "notes": ["The crystal is taken as perfectly ordered, and any mixing of its elements on one kind of site, as in a solid solution, would usually lower the conductivity, and greatly if their masses differ widely.", "The conductivity is a mean over directions, for the perfect lattice as it is at 0 K, whether or not that survives to this temperature.", "The force constants were fitted to the forces in 90 randomly displaced supercells, with Born charges found by perturbation theory with r²SCAN.", "Across weak bonds the value is the least sure: in three layered crystals, other random supercells moved it by 11 to 24%, and the ratio of the best direction to the worst by up to 37%.", "The strongest bonds set the cubic forces' share, which says little of a loosely held atom.", "The carriers' medians are weighted by the heat that each mode carries, and that of the free path needn't be the product of the other two. These medians follow whichever modes still carry the heat, so more scattering can raise them.", "The carriers' speed along a direction is only its part that way, and the figures that name no direction are of the mean.", "Branches are counted from the lowest at each wavevector.", "The phonons' mesh has 729 wavevectors, and a listed mode's share of the heat is that of all its equivalent wavevectors together. The modes nearest Γ also stand for the longer waves that the mesh misses, so their shares, and those of the lowest frequencies, depend on the mesh.", "Tunnelling between branches is in the conductivity, and is left out of the shares of the heat and of the medians.", "An element's sites are numbered in the order in which the structure lists them.", "Wavevectors q are in the reciprocal axes of the conventional cell.", "The values leave out spin–orbit coupling.", "The remaining notes are on the crystal's structure and ground state.", "The gap in r²SCAN+rVV10 is typically 20 to 30% too narrow, by our tests."], "structure": {"cell": {"a": 7.252, "c": 17.768}, "sites": [["Pt", "3a", 0, 0, 0], ["Sn", "9e", 0.5, 0, 0], ["S", "6c", 0, 0, 0.2502], ["S", "18h", 0.1565, 0.8435, 0.0778]], "relaxed_in": "r²SCAN+rVV10", "starting_structure": "a calculated one from the Alexandria database"}, "values": {"conductivity_W_per_m_K": 6.5, "conductivity_by_axis_W_per_m_K": {"a": 9.2, "b": 9.2, "c": 1.1}, "isotopically_pure_conductivity_W_per_m_K": 6.6, "conductivity_in_100_nm_grains_W_per_m_K": 4.2, "conductivity_by_axis_within_one_100_nm_grain_W_per_m_K": {"a": 6.1, "b": 6.1, "c": 0.62}, "frequency_below_which_heat_is_carried_in_100_nm_grains_cm-1": {"50%": 64, "90%": 131}, "percent_of_heat_by_the_lowest_three_branches_in_100_nm_grains": 56, "lattice_thermal_diffusivity_mm2_per_s": 3.6, "isochoric_heat_capacity_MJ_per_m3_K": 1.79, "heat_carriers": {"median_free_path_nm": 45, "median_speed_km_per_s": 3.1, "median_lifetime_ps": 12, "percent_of_heat_capacity_that_carries_half_the_heat": 1.6}, "heat_carriers_along_the_best_direction": {"median_speed_km_per_s": 2.7, "median_lifetime_ps": 11, "percent_of_heat_capacity_that_carries_half_the_heat": 0.97}, "heat_carriers_along_the_worst_direction": {"median_speed_km_per_s": 1.4, "median_lifetime_ps": 36, "percent_of_heat_capacity_that_carries_half_the_heat": 0.13}, "frequency_below_which_heat_is_carried_cm-1": {"50%": 54, "90%": 119}, "percent_of_heat_by_frequency_cm-1": {"0 to 20": 7, "20 to 40": 33, "40 to 60": 19, "60 to 80": 9, "80 to 100": 12, "100 to 120": 11, "120 to 140": 4, "140 to 160": 3, "over 160": 2}, "percent_of_heat_by_branch": {"1": 16, "2": 21, "3": 30, "4": 2, "5": 8, "6": 3, "7 to 36": 19}, "modes_that_carry_the_most_heat": [{"branch": 3, "at": "q = (1/9, 0, 0)", "equivalent_wavevectors": 6, "frequency_cm-1": 32, "speed_km_per_s": 5.3, "lifetime_ps": 46, "percent_of_heat": 4.5}, {"branch": 3, "at": "q = (1/9, 0, 1/3)", "equivalent_wavevectors": 6, "frequency_cm-1": 34, "speed_km_per_s": 5.1, "lifetime_ps": 39, "percent_of_heat": 3.4}, {"branch": 2, "at": "q = (1/9, 0, 0)", "equivalent_wavevectors": 6, "frequency_cm-1": 20, "speed_km_per_s": 3.3, "lifetime_ps": 87, "percent_of_heat": 3.2}, {"branch": 3, "at": "q = (0, 1/9, 1/3)", "equivalent_wavevectors": 6, "frequency_cm-1": 33, "speed_km_per_s": 5.1, "lifetime_ps": 37, "percent_of_heat": 3.1}, {"branch": 3, "at": "q = (1/9, 1/9, 1/3)", "equivalent_wavevectors": 12, "frequency_cm-1": 55, "speed_km_per_s": 4.9, "lifetime_ps": 20, "percent_of_heat": 2.6}, {"branch": 2, "at": "q = (1/9, 0, 1/3)", "equivalent_wavevectors": 6, "frequency_cm-1": 20, "speed_km_per_s": 3.0, "lifetime_ps": 63, "percent_of_heat": 1.9}, {"branch": 2, "at": "q = (0, 1/9, 1/3)", "equivalent_wavevectors": 6, "frequency_cm-1": 22, "speed_km_per_s": 3.1, "lifetime_ps": 53, "percent_of_heat": 1.7}, {"branch": 3, "at": "q = (1/9, 1/9, 2/3)", "equivalent_wavevectors": 12, "frequency_cm-1": 56, "speed_km_per_s": 4.7, "lifetime_ps": 16, "percent_of_heat": 1.7}], "heat_capacity_weighted_anharmonic_linewidth_percent_of_frequency": 2.6, "cubic_forces_at_classical_thermal_displacements_percent_of_harmonic": 21, "four_phonon_percent_of_heat_carrying_phonons_scattering": 9, "tunnelling_percent_of_conductivity": 4}, "ground_state": {"method": "r²SCAN+rVV10", "program": "dft", "energy_above_hull_meV_per_atom": 15, "magnetic_order": "none"}, "notes_on_the_results": {"notes": ["The conductivity would be 11% higher without four-phonon scattering, and 7% lower in the relaxation-time approximation.", "Our own correction for the longest sound waves, which phono3py's mesh samples poorly, gives 9% of the conductivity.", "The grains' walls are taken to scatter every phonon. The conductivity in grains includes 0.24 W/(m K) of tunnelling, which was calculated again with the walls' scattering added to the modes' widths. The values by axis within one grain include tunnelling.", "Tunnelling isn't calculated again for the mean values without four-phonon scattering and with one isotope of each element, but is held at 0.24 W/(m K).", "By the fitted force constants, the lowest optical mode at Γ is 75 cm⁻¹, moving the atoms mostly along c, with 85% of its kinetic energy on Sn and 14% on S; and the lowest mode of the waves that double the cell, at q = (0, 0, 3/2), is 23 cm⁻¹, moving the atoms mostly perpendicular to c, with 46% of its kinetic energy on Sn, 30% on S (23% on S2) and 24% on Pt. Under 40 cm⁻¹ the fit can be off by tens of cm⁻¹, and can hide a weak instability. A mode can be low because its atoms are heavy, so these shares needn't show which atom is held most loosely.", "A separate calculation of its harmonic spectrum, by frozen waves, found no imaginary mode at its own wavevectors."]}, "run_times": {"this_property": ["Drawing of randomly displaced supercells: 2 s on 4 vCPUs (AMD EPYC).", "r²SCAN+rVV10 single point, 94 runs: from 8 s (36 atoms, 9 k-points) to 24 s (60 atoms, 12 k-points) on 16 vCPUs (AMD EPYC), summing to 23 min.", "r²SCAN DFPT permittivity and Born charges with their ground state (12 atoms, 108 k-points, further k-points of its own for the field's response): 37 s on 16 vCPUs (AMD EPYC).", "phono3py and FourPhonon, phonon Boltzmann transport with three-phonon scattering and randomly sampled four-phonon processes, after a fit of force constants to given forces (12 atoms, 729 three-phonon q-points): 3.1 min on 16 vCPUs (AMD EPYC).", "Together these used 7.1 vCPU-hours."]}}